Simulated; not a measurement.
{"formula": "La2PtAg", "space_group": "P2_1/m", "property": "optical response and colour of a metal", "method": {"name": "r²SCAN", "program": "dft", "known_error": "In our tests on 21 metals, its reflectance near 633 nm missed the measured one by 4 percentage points in the median, but by 19 to 28 in copper, TiN and AuAl₂, and in an earlier test by 38 in VN."}, "notes": ["The spectrum is that of independent particles, without local fields or spin–orbit coupling. The free electrons' damping isn't calculated, but taken as 0.1 eV. The transitions between bands are smeared by 0.1 eV, and their lifetimes, which would smooth peaks and dips, are left out.", "A reflectance is a flat surface's at normal incidence, and the colour is that of its mirror reflection in daylight. They and ε are means over polarisations. The film is free-standing and has that mean ε, and the sunlight is AM1.5G. The sphere is far smaller than the wavelength, and a value for a range is a mean over photon energy. The dip is the lowest clear local minimum from 390 to 750 nm, and its place is only rough.", "r²SCAN puts the filled d bands of Ag too high, so any transitions from them begin too low, in a true metal by some tenths of an eV. r²SCAN misplaces the f levels of La, so the transitions from or to them are unreliable.", "The lowest plasmon is taken as the first energy at which ε₁ rises through zero with an ε₂ under 2, or under 5 if that zero is sharp. The strongest peak of energy loss can lie far higher. Over 8 eV ε₁ often grazes zero, so the plasmon can be many eV wide, and another zero could have counted. Its energy hasn't been tested against measurement."], "values": {"unscreened_plasma_energy_of_free_electrons_eV": 3.92, "least_unscreened_plasma_energy_over_polarisations_eV": 3.51, "polarisation_of_plasmon_and_onset": "in the direction in which the crystal conducts best", "lowest_plasmon_eV": 11.72, "interband_onset_eV": null, "reflectance_percent": {"450 nm": 41, "550 nm": 46, "633 nm": 54, "650 nm": 55}, "permittivity_at_633_nm": {"ε1": -4.6, "ε2": 11}, "dip_in_reflectance": {"wavelength_nm": 400, "reflectance_percent": 34}, "interband_ε2": {"0.5 eV": 57, "0.75 eV": 35, "1 eV": 26, "1.25 eV": 21, "1.5 eV": 17, "2 eV": 10, "3 eV": 7.4, "5 eV": 5.9}, "plasmonic_quality_−ε1/ε2_at_633_nm": 0.42, "colour_CIELAB": {"L*": 74, "a*": 4, "b*": 7, "C*": 8}, "sunlight_absorbed_by_an_opaque_piece_percent": 42, "daylight_through_a_10_nm_film_percent": 41, "width_of_hyperbolic_range_eV": 0.0, "absorption_of_a_small_sphere_in_water_um2_per_um3": {"400 to 700 nm": 26, "700 to 1350 nm": 6.9}, "mean_interband_ε2_from_800_to_2500_nm": 29}, "structure": {"cell": {"a": 6.179, "b": 4.647, "c": 8.069, "beta": 111.7}, "sites": [["La", "2e", 0.2184, 0.25, 0.4383], ["La", "2e", 0.2407, 0.25, 0.9221], ["Pt", "2e", 0.6762, 0.25, 0.2936], ["Ag", "2e", 0.6741, 0.25, 0.7912]], "relaxed_in": "r²SCAN", "starting_structure": "a calculated one from the Alexandria database"}, "ground_state": {"method": "r²SCAN", "program": "dft", "energy_above_hull_meV_per_atom": 17, "magnetic_order": "none"}, "notes_on_the_results": {"notes": ["The free electrons' plasma energy is 3.92 eV (4.4 along b, 3.8 nearly perpendicular to the bc plane and 3.5 at 7° from c). The plasmon is given for light polarised in the direction in which the crystal conducts best. That polarisation's ε₁ first rises through zero at 2.71 eV, but with an ε₂ of 8.6 that is too damped to count as a plasmon. The lowest zero that is sharp, or has little loss, is the plasmon at 11.72 eV.", "Up to 8 eV, the mean ε₂ of the transitions between bands has a local peak of 9.7 at 4.4 eV. For light polarised in the direction in which the crystal conducts best, the ε₂ of the transitions between bands is already over 1 at 0.3 eV, the lowest energy that is looked at, so no onset is given. A clear window, in which it stays under 1 just above the plasmon, is looked for only where the plasmon lies under 5 eV.", "At 633 nm, depending on the polarisation, the reflectance runs from 48 to 57%, a contrast of 10 points by the unrounded values.", "The absorption of a small sphere of it in water has no strong, clear peak between 0.5 and 5 eV, but rises to 83 μm² per μm³ by 5 eV. The sphere's plasmon needs ε₁ near −3.5 and a small ε₂.", "From 2.44 eV to 2.95 eV, ε₁ is negative for one polarisation and positive for another, and that is the widest of several such stretches. But to count as hyperbolic it has to be larger in size than ε₂ in both, and no such range is 0.05 eV wide. Within that stretch it comes nearest at 2.89 eV, where ε is −0.43 + 7.5i at 52° from a and 0.50 + 7.7i at 30° from c.", "The remaining notes are on the crystal's structure and ground state.", "The crystal lies 17 meV per atom above another structure of this formula, one built by analogy with a form of La₂CoAg, in space group P2_1/m too but with its atoms arranged differently."]}, "run_times": {"this_property": ["r²SCAN single point with independent-particle optics (8 atoms, 270 k-points, 135-point k-mesh for the optics, 179 bands, k·p interpolation between the k-points): 2.4 min on 4 vCPUs (AMD EPYC)."]}}